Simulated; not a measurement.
{"series": "Asymmetric high-angle grain boundaries in CoSi2 (fluorite)", "what_changes": "the misorientation and the plane, drawn at random from those that fit a small cell, and not from a real film's", "about": "These values are gathered from the members' own records, and the series may have further members that aren't given here. A pair of members is compared in the methods that have both. The methods disagree on it if two put it in opposite orders, each by more than any stated margin, and it's otherwise too close to tell if one is within that margin. Signs are counted likewise. A percentage is null where the mean size is within the margin. Agreement between methods doesn't show that they're right.", "quantities": [{"quantity": "the specific resistance at 300 K, in fΩ m²", "methods_and_checks": ["Plane-wave DFT, of one flat boundary in a small repeat, which r²SCAN relaxed from learned potentials' proposals. A resistance is from the Landauer transmission, and leaves out the perfect crystals' ballistic one. We found no usable measurement of the resistance of a boundary or fault in such a compound. On elemental metals' clean boundaries this method missed its lab check, as in earlier studies, since real polycrystals resisted up to several times as much. These energies haven't been compared with measurements."], "members": [{"member": "asymmetric 22.6° boundary (13 -11 3)/(7 13 -9) (Σ13)", "note": "In PBEsol: a crystal's potential in the slab strays from its bulk's by over 0.15 eV somewhere, so the slab may be too short.", "r²SCAN": 1.98, "PBEsol": 1.88, "LAK": 2.1}, {"member": "asymmetric 26.5° boundary (7 -12 4)/(-13 -6 2) (Σ19)", "note": "In r²SCAN another form, within 0.03 J/m² of this one, resists 6% less.", "r²SCAN": 1.86, "PBEsol": 1.78, "LAK": 1.94}, {"member": "asymmetric 27.8° boundary (2 -8 7)/(-10 4 1) (Σ13)", "note": "Fewer than two of the independent searches ended on a form that r²SCAN puts within 0.03 J/m² of this one, so a lower one may well exist. In r²SCAN another form, within 0.04 J/m² of this one, resists 9% less.", "r²SCAN": 2.04, "PBEsol": 1.93, "LAK": 2.14}, {"member": "asymmetric 35.4° boundary (1 -4 1)/(-11 -4 5) (Σ27)", "note": "Atoms in the middle between the two boundaries lie up to 0.2 Å from the crystal's sites, so the junction is strained where it meets the perfect crystals, and a longer cell may give other values. The disturbed atoms spread over 10 Å, which leaves on average only 5 Å of undisturbed crystal between one boundary and the next, so thicker grains may give other values. In PBEsol: a crystal's potential in the slab strays from its bulk's by over 0.15 eV somewhere, so the slab may be too short.", "r²SCAN": 2.27, "PBEsol": 2.17, "LAK": 2.39}, {"member": "asymmetric 40.5° boundary (5 -14 3)/(-5 -13 6) (Σ23)", "note": "Fewer than two of the independent searches ended on a form that r²SCAN puts within 0.03 J/m² of this one, so a lower one may well exist. Atoms in the middle between the two boundaries lie up to 0.2 Å from the crystal's sites, so the junction is strained where it meets the perfect crystals, and a longer cell may give other values. In PBEsol: a crystal's potential in the slab strays from its bulk's by over 0.15 eV somewhere, so the slab may be too short.", "r²SCAN": 2.39, "PBEsol": 2.29, "LAK": 2.49}, {"member": "asymmetric 41.0° boundary (1 -11 7)/(3 -3 1) (Σ57)", "note": "In r²SCAN another form, within 0.01 J/m² of this one, resists 7% less.", "r²SCAN": 2.35, "PBEsol": 2.23, "LAK": 2.45}, {"member": "asymmetric 43.1° boundary (3 -15 5)/(13 -9 3) (Σ37)", "r²SCAN": 2.92, "PBEsol": 2.8, "LAK": 3.06}, {"member": "asymmetric 44.4° boundary (1 -11 5)/(-1 -1 1) (Σ21)", "note": "In r²SCAN another form, within 0.02 J/m² of this one, resists 8% less.", "r²SCAN": 3.34, "PBEsol": 3.06, "LAK": 3.62}, {"member": "asymmetric 45.0° boundary (4 -4 1)/(-1 -14 10) (Σ99)", "r²SCAN": 2.24, "PBEsol": 2.13, "LAK": 2.34}, {"member": "asymmetric 46.4° boundary (12 -11 5)/(16 -3 -5) (Σ29)", "note": "Fewer than two of the independent searches ended on a form that r²SCAN puts within 0.03 J/m² of this one, so a lower one may well exist. In r²SCAN and PBEsol: a crystal's potential in the slab strays from its bulk's by over 0.15 eV somewhere, so the slab may be too short.", "r²SCAN": 2.02, "PBEsol": 1.93, "LAK": 2.13}, {"member": "asymmetric 46.8° boundary (1 -12 8)/(14 -3 2) (Σ19)", "note": "Fewer than two of the independent searches ended on a form that r²SCAN puts within 0.03 J/m² of this one, so a lower one may well exist. Atoms in the middle between the two boundaries lie up to 0.2 Å from the crystal's sites, so the junction is strained where it meets the perfect crystals, and a longer cell may give other values. In r²SCAN and PBEsol: a crystal's potential in the slab strays from its bulk's by over 0.15 eV somewhere, so the slab may be too short.", "r²SCAN": 1.91, "PBEsol": 1.81, "LAK": 2.0}, {"member": "asymmetric 48.2° boundary (5 -7 1)/(-1 -1 1) (Σ15)", "r²SCAN": 2.06, "PBEsol": 1.98, "LAK": 2.13}, {"member": "asymmetric 48.6° boundary (2 -5 0)/(-14 -1 8) (Σ87)", "note": "Moments lower the cell by 0.02 eV in r²SCAN (with up to 0.5 μB). Not every method gains by them, so they may be a functional's error. The energy takes that state, unrelaxed, but the structure and the resistance are those of the higher state without spin. In PBEsol: a crystal's potential in the slab strays from its bulk's by over 0.15 eV somewhere, so the slab may be too short.", "r²SCAN": 2.77, "PBEsol": 2.62, "LAK": 2.91}, {"member": "asymmetric 48.9° boundary (1 -4 0)/(-10 -2 7) (Σ51)", "note": "In r²SCAN another form, within 0.05 J/m² of this one, resists 14% less.", "r²SCAN": 2.94, "PBEsol": 2.77, "LAK": 3.11}, {"member": "asymmetric 50.1° boundary (2 -3 0)/(-2 8 -7) (Σ39)", "note": "Fewer than two of the independent searches ended on a form that r²SCAN puts within 0.03 J/m² of this one, so a lower one may well exist.", "r²SCAN": 2.05, "PBEsol": 1.95, "LAK": 2.14}, {"member": "asymmetric 51.7° boundary (6 -8 5)/(2 0 -1) (Σ25)", "note": "Atoms in the middle between the two boundaries lie up to 0.2 Å from the crystal's sites, so the junction is strained where it meets the perfect crystals, and a longer cell may give other values. In PBEsol: a crystal's potential in the slab strays from its bulk's by over 0.15 eV somewhere, so the slab may be too short.", "r²SCAN": 2.08, "PBEsol": 1.99, "LAK": 2.17}, {"member": "asymmetric 52.2° boundary (3 -4 0)/(2 -11 10) (Σ75)", "note": "In r²SCAN another form, within 0.02 J/m² of this one, resists 14% less. In r²SCAN, PBEsol and LAK: a crystal's potential in the slab strays from its bulk's by over 0.15 eV somewhere, so the slab may be too short.", "r²SCAN": 2.31, "PBEsol": 2.19, "LAK": 2.44}, {"member": "asymmetric 52.2° boundary (5 -11 3)/(-5 -9 7) (Σ31)", "note": "Atoms in the middle between the two boundaries lie up to 0.2 Å from the crystal's sites, so the junction is strained where it meets the perfect crystals, and a longer cell may give other values. In PBEsol: a crystal's potential in the slab strays from its bulk's by over 0.15 eV somewhere, so the slab may be too short.", "r²SCAN": 2.23, "PBEsol": 2.11, "LAK": 2.36}, {"member": "asymmetric 54.0° boundary (-2 -11 8)/(-4 -1 2) (Σ63)", "note": "Atoms in the middle between the two boundaries lie up to 0.2 Å from the crystal's sites, so the junction is strained where it meets the perfect crystals, and a longer cell may give other values. In PBEsol: a crystal's potential in the slab strays from its bulk's by over 0.15 eV somewhere, so the slab may be too short.", "r²SCAN": 2.22, "PBEsol": 2.09, "LAK": 2.35}, {"member": "asymmetric 61.9° boundary (1 -5 5)/(-7 -1 1) (Σ17)", "note": "Atoms in the middle between the two boundaries lie up to 0.2 Å from the crystal's sites, so the junction is strained where it meets the perfect crystals, and a longer cell may give other values. In r²SCAN another form, within 0.01 J/m² of this one, resists 27% less. In r²SCAN, PBEsol and LAK: a crystal's potential in the slab strays from its bulk's by over 0.15 eV somewhere, so the slab may be too short.", "r²SCAN": 2.97, "PBEsol": 2.86, "LAK": 3.09}], "agreement": {"margin": 0.1, "all methods": {"on_each_member's_sign": {"agree": 20, "disagree": 0}, "on_each_pair's_order": {"agree": 150, "disagree": 0, "too_close_to_tell": 40}}, "PBEsol against r²SCAN": {"on_each_member's_sign": {"agree": 20, "disagree": 0}, "on_each_pair's_order": {"agree": 153, "disagree": 0, "too_close_to_tell": 37}, "mean_difference": -0.119, "mean_absolute_difference_as_percent_of_the_mean_size": 5.1, "mean_absolute_difference_in_changes_between_members_as_percent_of_their_mean_size": 8.6}, "LAK against r²SCAN": {"on_each_member's_sign": {"agree": 20, "disagree": 0}, "on_each_pair's_order": {"agree": 153, "disagree": 0, "too_close_to_tell": 37}, "mean_difference": 0.12, "mean_absolute_difference_as_percent_of_the_mean_size": 5.1, "mean_absolute_difference_in_changes_between_members_as_percent_of_their_mean_size": 9.2}}}, {"quantity": "the energy, in J/m²", "methods_and_checks": ["Plane-wave DFT, of one flat boundary in a small repeat, which r²SCAN relaxed from learned potentials' proposals. A resistance is from the Landauer transmission, and leaves out the perfect crystals' ballistic one. We found no usable measurement of the resistance of a boundary or fault in such a compound. On elemental metals' clean boundaries this method missed its lab check, as in earlier studies, since real polycrystals resisted up to several times as much. These energies haven't been compared with measurements."], "members": [{"member": "asymmetric 22.6° boundary (13 -11 3)/(7 13 -9) (Σ13)", "note": "In PBEsol: a crystal's potential in the slab strays from its bulk's by over 0.15 eV somewhere, so the slab may be too short.", "r²SCAN": 1.11, "PBEsol": 1.01, "RPBE": 0.91}, {"member": "asymmetric 26.5° boundary (7 -12 4)/(-13 -6 2) (Σ19)", "note": "In r²SCAN another form, within 0.03 J/m² of this one, resists 6% less.", "r²SCAN": 1.16, "PBEsol": 1.06, "RPBE": 0.94}, {"member": "asymmetric 27.8° boundary (2 -8 7)/(-10 4 1) (Σ13)", "note": "Fewer than two of the independent searches ended on a form that r²SCAN puts within 0.03 J/m² of this one, so a lower one may well exist. In r²SCAN another form, within 0.04 J/m² of this one, resists 9% less.", "r²SCAN": 1.4, "PBEsol": 1.29, "RPBE": 1.13}, {"member": "asymmetric 35.4° boundary (1 -4 1)/(-11 -4 5) (Σ27)", "note": "Atoms in the middle between the two boundaries lie up to 0.2 Å from the crystal's sites, so the junction is strained where it meets the perfect crystals, and a longer cell may give other values. The disturbed atoms spread over 10 Å, which leaves on average only 5 Å of undisturbed crystal between one boundary and the next, so thicker grains may give other values. In PBEsol: a crystal's potential in the slab strays from its bulk's by over 0.15 eV somewhere, so the slab may be too short.", "r²SCAN": 1.47, "PBEsol": 1.34, "RPBE": 1.17}, {"member": "asymmetric 40.5° boundary (5 -14 3)/(-5 -13 6) (Σ23)", "note": "Fewer than two of the independent searches ended on a form that r²SCAN puts within 0.03 J/m² of this one, so a lower one may well exist. Atoms in the middle between the two boundaries lie up to 0.2 Å from the crystal's sites, so the junction is strained where it meets the perfect crystals, and a longer cell may give other values. In PBEsol: a crystal's potential in the slab strays from its bulk's by over 0.15 eV somewhere, so the slab may be too short.", "r²SCAN": 1.44, "PBEsol": 1.33, "RPBE": 1.16}, {"member": "asymmetric 41.0° boundary (1 -11 7)/(3 -3 1) (Σ57)", "note": "In r²SCAN another form, within 0.01 J/m² of this one, resists 7% less.", "r²SCAN": 1.22, "PBEsol": 1.11, "RPBE": 0.99}, {"member": "asymmetric 43.1° boundary (3 -15 5)/(13 -9 3) (Σ37)", "r²SCAN": 1.24, "PBEsol": 1.1, "RPBE": 1.0}, {"member": "asymmetric 44.4° boundary (1 -11 5)/(-1 -1 1) (Σ21)", "note": "In r²SCAN another form, within 0.02 J/m² of this one, resists 8% less.", "r²SCAN": 1.27, "PBEsol": 1.18, "RPBE": 1.0}, {"member": "asymmetric 45.0° boundary (4 -4 1)/(-1 -14 10) (Σ99)", "r²SCAN": 1.41, "PBEsol": 1.28, "RPBE": 1.13}, {"member": "asymmetric 46.4° boundary (12 -11 5)/(16 -3 -5) (Σ29)", "note": "Fewer than two of the independent searches ended on a form that r²SCAN puts within 0.03 J/m² of this one, so a lower one may well exist. In r²SCAN and PBEsol: a crystal's potential in the slab strays from its bulk's by over 0.15 eV somewhere, so the slab may be too short.", "r²SCAN": 1.39, "PBEsol": 1.27, "RPBE": 1.12}, {"member": "asymmetric 46.8° boundary (1 -12 8)/(14 -3 2) (Σ19)", "note": "Fewer than two of the independent searches ended on a form that r²SCAN puts within 0.03 J/m² of this one, so a lower one may well exist. Atoms in the middle between the two boundaries lie up to 0.2 Å from the crystal's sites, so the junction is strained where it meets the perfect crystals, and a longer cell may give other values. In r²SCAN and PBEsol: a crystal's potential in the slab strays from its bulk's by over 0.15 eV somewhere, so the slab may be too short.", "r²SCAN": 1.48, "PBEsol": 1.36, "RPBE": 1.18}, {"member": "asymmetric 48.2° boundary (5 -7 1)/(-1 -1 1) (Σ15)", "r²SCAN": 1.15, "PBEsol": 1.04, "RPBE": 0.93}, {"member": "asymmetric 48.6° boundary (2 -5 0)/(-14 -1 8) (Σ87)", "note": "Moments lower the cell by 0.02 eV in r²SCAN (with up to 0.5 μB). Not every method gains by them, so they may be a functional's error. The energy takes that state, unrelaxed, but the structure and the resistance are those of the higher state without spin. In PBEsol: a crystal's potential in the slab strays from its bulk's by over 0.15 eV somewhere, so the slab may be too short.", "r²SCAN": 1.45, "PBEsol": 1.32, "RPBE": 1.17}, {"member": "asymmetric 48.9° boundary (1 -4 0)/(-10 -2 7) (Σ51)", "note": "In r²SCAN another form, within 0.05 J/m² of this one, resists 14% less.", "r²SCAN": 1.48, "PBEsol": 1.36, "RPBE": 1.2}, {"member": "asymmetric 50.1° boundary (2 -3 0)/(-2 8 -7) (Σ39)", "note": "Fewer than two of the independent searches ended on a form that r²SCAN puts within 0.03 J/m² of this one, so a lower one may well exist.", "r²SCAN": 1.4, "PBEsol": 1.28, "RPBE": 1.12}, {"member": "asymmetric 51.7° boundary (6 -8 5)/(2 0 -1) (Σ25)", "note": "Atoms in the middle between the two boundaries lie up to 0.2 Å from the crystal's sites, so the junction is strained where it meets the perfect crystals, and a longer cell may give other values. In PBEsol: a crystal's potential in the slab strays from its bulk's by over 0.15 eV somewhere, so the slab may be too short.", "r²SCAN": 1.31, "PBEsol": 1.21, "RPBE": 1.05}, {"member": "asymmetric 52.2° boundary (3 -4 0)/(2 -11 10) (Σ75)", "note": "In r²SCAN another form, within 0.02 J/m² of this one, resists 14% less. In r²SCAN, PBEsol and LAK: a crystal's potential in the slab strays from its bulk's by over 0.15 eV somewhere, so the slab may be too short.", "r²SCAN": 1.4, "PBEsol": 1.29, "RPBE": 1.13}, {"member": "asymmetric 52.2° boundary (5 -11 3)/(-5 -9 7) (Σ31)", "note": "Atoms in the middle between the two boundaries lie up to 0.2 Å from the crystal's sites, so the junction is strained where it meets the perfect crystals, and a longer cell may give other values. In PBEsol: a crystal's potential in the slab strays from its bulk's by over 0.15 eV somewhere, so the slab may be too short.", "r²SCAN": 1.32, "PBEsol": 1.22, "RPBE": 1.07}, {"member": "asymmetric 54.0° boundary (-2 -11 8)/(-4 -1 2) (Σ63)", "note": "Atoms in the middle between the two boundaries lie up to 0.2 Å from the crystal's sites, so the junction is strained where it meets the perfect crystals, and a longer cell may give other values. In PBEsol: a crystal's potential in the slab strays from its bulk's by over 0.15 eV somewhere, so the slab may be too short.", "r²SCAN": 1.37, "PBEsol": 1.26, "RPBE": 1.1}, {"member": "asymmetric 61.9° boundary (1 -5 5)/(-7 -1 1) (Σ17)", "note": "Atoms in the middle between the two boundaries lie up to 0.2 Å from the crystal's sites, so the junction is strained where it meets the perfect crystals, and a longer cell may give other values. In r²SCAN another form, within 0.01 J/m² of this one, resists 27% less. In r²SCAN, PBEsol and LAK: a crystal's potential in the slab strays from its bulk's by over 0.15 eV somewhere, so the slab may be too short.", "r²SCAN": 1.13, "PBEsol": 1.04, "RPBE": 0.89}], "agreement": {"margin": 0.03, "all methods": {"on_each_member's_sign": {"agree": 20, "disagree": 0}, "on_each_pair's_order": {"agree": 148, "disagree": 0, "too_close_to_tell": 42}}, "PBEsol against r²SCAN": {"on_each_member's_sign": {"agree": 20, "disagree": 0}, "on_each_pair's_order": {"agree": 153, "disagree": 0, "too_close_to_tell": 37}, "mean_difference": -0.112, "mean_absolute_difference_as_percent_of_the_mean_size": 8.5, "mean_absolute_difference_in_changes_between_members_as_percent_of_their_mean_size": 11.0}, "RPBE against r²SCAN": {"on_each_member's_sign": {"agree": 20, "disagree": 0}, "on_each_pair's_order": {"agree": 152, "disagree": 0, "too_close_to_tell": 38}, "mean_difference": -0.261, "mean_absolute_difference_as_percent_of_the_mean_size": 19.6, "mean_absolute_difference_in_changes_between_members_as_percent_of_their_mean_size": 21.6}}}]}